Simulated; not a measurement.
{"formula": "PbZrO3", "space_group": "Pm-3m", "property": "surface energy and band edges", "of": {"face": "(2 1 0)", "termination": "half a plane of PbO, with ZrO2 at 0.93 Å beneath it as cut"}, "method": {"name": "r²SCAN on a slab", "program": "dft"}, "notes": ["The cut leaves half of one plane on each side, and a face that ends in a whole plane can have very different values.", "The cut breaks 25.8 Pb–O (2.94 Å) and 7.8 Zr–O (2.08 Å) bonds per nm², for the two new faces together.", "The slab is bare and stoichiometric. A learned potential (PET-OMat) chose its cut and starting positions, from which r²SCAN relaxed it, with its middle held.", "The values leave out spin–orbit coupling.", "The remaining notes are on the crystal's structure and ground state.", "The gap in r²SCAN is typically 20 to 30% too narrow, by our tests.", "With spin–orbit coupling a gap in r²SCAN is usually too narrow, so it needn't be nearer the real one than the gap without."], "caution": "Some of these results are doubtful; see the notes after them.", "values": {"surface_energy_J_per_m2": null, "ionisation_energy_eV": null, "electron_affinity_eV": null}, "structure": {"cell": {"a": 4.16}, "sites": [["Pb", "1a", 0, 0, 0], ["Zr", "1b", 0.5, 0.5, 0.5], ["O", "3c", 0, 0.5, 0.5]], "relaxed_in": "r²SCAN", "starting_structure": "a calculated one from the Materials Project", "slab": {"atoms": 90, "thickness_A": 16.7, "surface_cell": {"a": 8.32, "b": 9.3, "gamma": 90.0}}}, "ground_state": {"method": "r²SCAN", "program": "dft", "energy_above_hull_meV_per_atom": 92, "magnetic_order": "none"}, "notes_on_the_results": {"notes": ["More than 3.5 Å below the face, neighbouring atoms move 0.6 Å against each other as the slab relaxes, so it may no longer be a piece of this crystal. So its figures are unreliable, and none is given as a value.", "The remaining notes are on the crystal's structure and ground state.", "Another structure of this formula, a measured one (COD 2003071) in space group Pbam, lies 58 meV per atom below the crystal."], "on_the_method": {"known_error": "None applies, since it gives no value."}}, "run_times": {"this_property": ["The learned potential PET-OMat, first guess at the structure, which DFT may not use (5 atoms): 9 s on 4 vCPUs (Intel Xeon).", "The learned potential PET-OMat, screening and relaxations of candidate slabs, 3 runs (at most 128 atoms): from 1.8 min (1 face) to 4.0 min (7 faces) on 16 vCPUs, summing to 7.7 min.", "r²SCAN relaxation in a fixed cell, 7 runs (cell with vacuum): from 13 s (25 atoms, 12 k-points, 4 steps) to 68 s (90 atoms, 4 k-points, 10 steps) on 16 vCPUs (AMD EPYC), summing to 4.1 min.", "r²SCAN single point, 8 runs: from 6 s (5 atoms, 195 k-points) to 56 s (35 atoms, 20 k-points, cell with vacuum) on 4 vCPUs (AMD EPYC), summing to 3.8 min.", "r²SCAN single point, 4 runs (cell with vacuum): from 24 s (45 atoms, 15 k-points) to 42 s (90 atoms, 9 k-points) on 16 vCPUs (AMD EPYC), summing to 1.9 min.", "r²SCAN single point with band energies, 3 runs (cell with vacuum): from 44 s (45 atoms, 15 k-points, bands at 21 k-points) to 87 s (90 atoms, 9 k-points, bands at 14 k-points) on 16 vCPUs (AMD EPYC), summing to 3.0 min.", "r²SCAN single point with band energies, 2 runs (5 atoms, bands at 1 k-point): 4 s (128 k-points) and 5 s (5×5×5 k-mesh) on 4 vCPUs (AMD EPYC).", "HSE06 single point with band energies (5 atoms, 128 k-points, bands at 1 k-point): 9 s on 16 vCPUs (AMD EPYC).", "Together these used 4.8 vCPU-hours.", "These runs were for 4 cuts of its faces together."]}}